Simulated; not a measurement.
{"formula": "Y3ZrAl8", "space_group": "P3m1", "property": "plasma frequency and Fermi velocity", "method": {"name": "r²SCAN", "program": "The DFT code and BoltzTraP2 26.3.1", "known_error": "In our tests on 28 metals, its plasma frequencies missed the measured ones by 13% in the median and were mostly too high, most of all in the magnets Fe and FeSn, at 1.7 and 2.6 times the measured."}, "notes": ["BoltzTraP2 interpolated the bands from 806 irreducible k-points. The sums over the Fermi surface are at 300 K, without spin–orbit coupling. The plasma frequency is Drude's, unscreened. All electrons are taken to have one mean free path λ, which isn't calculated. Correlations that make electrons heavier are left out."], "caution": "The crystal's structure or ground state is in some doubt; see the notes after the results.", "values": {"plasma_frequency_eV": 3.07, "rms_fermi_velocity_1e5_m_per_s": 3.76, "resistivity_times_mean_free_path_1e-16_ohm_m2": 21.3, "lowest_plasma_frequency_eV": 2.6, "highest_plasma_frequency_eV": 3.28, "resistivity_times_mean_free_path_along_best_axis_1e-16_ohm_m2": 18.1, "resistivity_times_mean_free_path_along_worst_axis_1e-16_ohm_m2": 32.8}, "structure": {"cell": {"a": 5.453, "c": 9.093}, "sites": [["Y", "1a", 0, 0, 0], ["Y", "1a", 0, 0, 0.3674], ["Y", "1b", "1/3", "2/3", 0.5048], ["Zr", "1b", "1/3", "2/3", 0.867], ["Al", "1c", "2/3", "1/3", 0.4371], ["Al", "1c", "2/3", "1/3", 0.9351], ["Al", "3d", 0.4961, 0.5039, 0.1798], ["Al", "3d", 0.8365, 0.1635, 0.6916]], "relaxed_in": "r²SCAN", "starting_structure": "a calculated one from the Alexandria database"}, "ground_state": {"method": "r²SCAN", "program": "dft", "energy_above_hull_meV_per_atom": 30, "magnetic_order": "none"}, "notes_on_the_results": {"notes": ["The plasma frequency is 3.28 eV in the ab plane and 2.60 along c, with a root mean square of 3.07. On their own k-mesh, these sums have 0.50 states per eV and atom at the Fermi level.", "The resistivity times λ is 18.1 × 10⁻¹⁶ Ω m² in the ab plane and 32.8 along c, with a harmonic mean of 21.3.", "The remaining notes are on the crystal's structure and ground state.", "Another structure of this formula, one from Alexandria in space group R3m, lies 13 meV per atom below the crystal."]}, "run_times": {"this_property": ["r²SCAN single point with band energies (12 atoms, 243 k-points, bands at 44 k-points): 30 s on 4 vCPUs (Intel Xeon).", "r²SCAN single point with band energies, 6 runs (12 atoms, 243 k-points): from 9 s (bands at 294 k-points) to 27 s (bands at 320 k-points) on 16 vCPUs, summing to 96 s.", "BoltzTraP2, band interpolation and Boltzmann transport, 4 runs (12 atoms, 6 bands): from 3 s (44 irreducible k-points) to 7 s (806 irreducible k-points) on 4 vCPUs (AMD EPYC), summing to 19 s.", "Together these used 29 vCPU-minutes."]}}